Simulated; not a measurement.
{"formula": "K3TmV2O8", "space_group": "P-3m1", "property": "elastic stiffness", "method": {"name": "r²SCAN, from the stresses under strains of about 1% with the atoms relaxed, at 0 K", "program": "our DFT code", "known_error": "In our tests of r²SCAN on semiconductors and insulators without moments, the bulk modulus was typically 6% from the measured one (167 crystals), and the shear modulus 4%, mostly too high (57)."}, "notes": ["The constants are the independent ones, in Voigt's notation, with x along a and y in the plane of a and b.", "The first three moduli are a polycrystal's, as Hill's means of Reuss's and Voigt's bounds, and they give the sound speeds and the Debye temperature. The hydrostatic bulk modulus is a single crystal's, in the limit of zero pressure. The minimum conductivity is Cahill's estimate of what vibrations alone would carry in the same solid fully disordered, at high temperature, and isn't the crystal's.", "An elastically stable crystal can still have unstable vibrations.", "With 4f held in the core, any softening from those electrons' order or their response to a strain is left out. In our tests on 19 such crystals of trivalent lanthanides, eight of them elements, the bulk modulus was typically 4% from the measured one.", "The remaining notes are on the crystal's structure and ground state.", "Tm is calculated as trivalent, with its 4f electrons held in the core, so their moment and levels are left out. Its PAW file is pslibrary's, regenerated with an added f projector that was set by agreement with VASP.", "Tm's empty 4f level may really lie below the conduction band, and narrow the gap.", "The gap in r²SCAN is usually too narrow, unless a real 4f level lies inside it."], "caution": "Some of these results are doubtful; see the notes after them.", "structure": {"cell": {"a": 5.872, "c": 7.491}, "sites": [["K", "1a", 0, 0, 0], ["K", "2d", "1/3", "2/3", 0.3179], ["Tm", "1b", 0, 0, 0.5], ["V", "2d", "1/3", "2/3", 0.7579], ["O", "2d", "1/3", "2/3", 0.9774], ["O", "6i", 0.1738, 0.8262, 0.6758]], "relaxed_in": "r²SCAN", "starting_structure": "a measured one from the Crystallography Open Database"}, "values": {"bulk_modulus_GPa": 51.7, "shear_modulus_GPa": 28.9, "young_modulus_GPa": 73.2, "poisson_ratio": 0.26, "elastically_stable": true, "elastic_constants_GPa": {"C11": 125, "C12": 33.1, "C13": 19.0, "C33": 84.2, "C44": 16.1, "C14": -6.7}, "density_g_per_cm3": 3.83, "hydrostatic_bulk_modulus_GPa": 50.3, "bulk_modulus_bounds_GPa": [50.3, 53.0], "shear_modulus_bounds_GPa": [24.6, 33.3], "universal_anisotropy_index": 1.8, "bulk_over_shear_modulus": 1.79, "young_moduli_along_x_y_z_GPa": [110, 110, 79.6], "linear_compressibilities_along_x_y_z_per_TPa": [5.16, 5.16, 9.55], "longitudinal_sound_speed_km_per_s": 4.85, "transverse_sound_speed_km_per_s": 2.75, "mean_sound_speed_km_per_s": 3.06, "debye_temperature_K": 361, "minimum_lattice_thermal_conductivity_W_per_m_K": 0.91}, "ground_state": {"method": "r²SCAN", "program": "our DFT code", "energy_above_hull_meV_per_atom": 0, "magnetic_order_without_4f_moments": "none"}, "notes_on_the_results": {"notes": ["The crystal is so anisotropic that its polycrystal's shear modulus, and what follows from that, is only a rough guide."]}, "run_times": {"this_property": ["Our DFT code, r²SCAN relaxation in a fixed cell for the elastic constants, 5 runs (14 atoms, 100 k-points): from 6 s (1 step) to 20 s (7 steps) on 16 vCPUs (AMD EPYC), summing to 77 s."]}}